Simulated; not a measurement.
{"series": "Displacing N, bonded to 4 Al, in AlN (wurtzite structure)", "what_changes": "the kick's direction (indexed in hexagonal axes)", "about": "These values are gathered from the members' own records, and the series may have further members that aren't given here. A pair of members is compared in the methods that have both. The methods disagree on it if two put it in opposite orders, each by more than any stated margin, and it's otherwise too close to tell if one is within that margin. Signs are counted likewise. A percentage is null where the mean size is within the margin. Agreement between methods doesn't show that they're right.", "quantities": [{"quantity": "the threshold displacement energy for any lasting damage, in eV", "methods_and_checks": ["Molecular dynamics in r²SCAN, in VASP, from rest, in cells of about 140 to 200 atoms. The damage may be among any of the crystal's elements, and not only the struck one. In tetrahedral semiconductors this method passed its check against measurements. It sets r²SCAN's least threshold for a vacancy and an interstitial, over 10 to 16 directions, against one study's least threshold for each atom, as measured by irradiation with electrons: Si in Si, 10.4 against 12.9 eV (−19%, Loferski and Rappaport, Phys. Rev. 111, 432 (1958)); Ge in Ge, 9.52 against 14.5 eV (−34%, Loferski and Rappaport, Phys. Rev. 111, 432 (1958)); C in diamond, 31.1 against 35 eV (−11%, Phys. Rev. B 14, 3690 (1976)); C in SiC (3C), 18 against 21 eV (−14%, Limoge, C. R. Physique 9, 370 (2008)); As in GaAs, 10.4 against 10 eV (+4%, Barry et al., IEEE Trans. Nucl. Sci. 37, 1726 (1990)); P in InP, 10.4 against 8 eV (+30%, Massarani and Bourgoin, Phys. Rev. B 34, 2470 (1986)); Ga in GaN, 23.7 against 19 eV (+25%, IEEE Trans. Nucl. Sci. (2002)). The median error is 19%, against a pass mark of 25%. Of the 13 pairs whose measured values differ by a factor of 1.5 or more, 11 are in the right order, against a mark of 80%, and the error in their log ratios is 32% of those ratios' size, against a mark of 50%. Our rule for an empty site was changed after InP's first results had been seen. That is 7 of the 14 atoms that were planned, and the rest were left out for their cost and their little use in chips. Indium in InP wasn't among them, as its two measurements disagree (3 to 4 eV, and 6.7), but our 10.4 eV is at least 55% over both, and with 6.7 the pairs' order would just miss its mark. Our damage may be among any element and has to last only a picosecond or less, whereas a measurement is put down to one element, and sees only defects that last far longer."], "members": [{"member": "about 3° off [0 0 0 1], 69° from pointing at a bonded neighbour", "r²SCAN": 70.8}, {"member": "about 3° off [0 0 0 −1], 3° from pointing at a bonded neighbour", "note": "The site that is emptied is one of Al.", "r²SCAN": 112.0}, {"member": "about 3° off [1 1 −2 0], 38° from pointing at a bonded neighbour", "r²SCAN": 19.7}, {"member": "about 3° off [1 0 −1 0], 59° from pointing at a bonded neighbour", "r²SCAN": 15.0}, {"member": "about 3° off the line of one of its bonds, towards that neighbour, 3° from pointing at a bonded neighbour", "note": "The site that is emptied is one of Al.", "r²SCAN": 37.4}, {"member": "about 3° off the line of one of its bonds, away from that neighbour, 68° from pointing at a bonded neighbour", "r²SCAN": 21.6}, {"member": "random direction 1, along [0.11 0.08 −0.19 −1], 10° from pointing at a bonded neighbour", "r²SCAN": 49.1}, {"member": "random direction 2, along [−0.37 1 −0.63 0.32], 20° from pointing at a bonded neighbour", "r²SCAN": 37.4}, {"member": "random direction 3, along [0.19 0.81 −1 0.17], 14° from pointing at a bonded neighbour", "r²SCAN": 59.0}, {"member": "random direction 4, along [−1 0.57 0.43 0.55], 33° from pointing at a bonded neighbour", "r²SCAN": 19.7}, {"member": "random direction 5, along [−0.79 −0.21 1 −0.34], 40° from pointing at a bonded neighbour", "r²SCAN": 28.4}, {"member": "random direction 6, along [0.45 −1 0.55 0.56], 32° from pointing at a bonded neighbour", "r²SCAN": 21.6}]}, {"quantity": "the threshold displacement energy for a vacancy and an interstitial, in eV", "methods_and_checks": ["Molecular dynamics in r²SCAN, in VASP, from rest, in cells of about 140 to 200 atoms. The damage may be among any of the crystal's elements, and not only the struck one. In tetrahedral semiconductors this method passed its check against measurements. It sets r²SCAN's least threshold for a vacancy and an interstitial, over 10 to 16 directions, against one study's least threshold for each atom, as measured by irradiation with electrons: Si in Si, 10.4 against 12.9 eV (−19%, Loferski and Rappaport, Phys. Rev. 111, 432 (1958)); Ge in Ge, 9.52 against 14.5 eV (−34%, Loferski and Rappaport, Phys. Rev. 111, 432 (1958)); C in diamond, 31.1 against 35 eV (−11%, Phys. Rev. B 14, 3690 (1976)); C in SiC (3C), 18 against 21 eV (−14%, Limoge, C. R. Physique 9, 370 (2008)); As in GaAs, 10.4 against 10 eV (+4%, Barry et al., IEEE Trans. Nucl. Sci. 37, 1726 (1990)); P in InP, 10.4 against 8 eV (+30%, Massarani and Bourgoin, Phys. Rev. B 34, 2470 (1986)); Ga in GaN, 23.7 against 19 eV (+25%, IEEE Trans. Nucl. Sci. (2002)). The median error is 19%, against a pass mark of 25%. Of the 13 pairs whose measured values differ by a factor of 1.5 or more, 11 are in the right order, against a mark of 80%, and the error in their log ratios is 32% of those ratios' size, against a mark of 50%. Our rule for an empty site was changed after InP's first results had been seen. That is 7 of the 14 atoms that were planned, and the rest were left out for their cost and their little use in chips. Indium in InP wasn't among them, as its two measurements disagree (3 to 4 eV, and 6.7), but our 10.4 eV is at least 55% over both, and with 6.7 the pairs' order would just miss its mark. Our damage may be among any element and has to last only a picosecond or less, whereas a measurement is put down to one element, and sees only defects that last far longer."], "members": [{"member": "about 3° off [0 0 0 1], 69° from pointing at a bonded neighbour", "r²SCAN": 70.8}, {"member": "about 3° off [0 0 0 −1], 3° from pointing at a bonded neighbour", "note": "The site that is emptied is one of Al.", "r²SCAN": 112.0}, {"member": "about 3° off [1 1 −2 0], 38° from pointing at a bonded neighbour", "r²SCAN": 19.7}, {"member": "about 3° off [1 0 −1 0], 59° from pointing at a bonded neighbour", "r²SCAN": 15.0}, {"member": "about 3° off the line of one of its bonds, towards that neighbour, 3° from pointing at a bonded neighbour", "note": "The site that is emptied is one of Al.", "r²SCAN": 37.4}, {"member": "about 3° off the line of one of its bonds, away from that neighbour, 68° from pointing at a bonded neighbour", "r²SCAN": 21.6}, {"member": "random direction 1, along [0.11 0.08 −0.19 −1], 10° from pointing at a bonded neighbour", "r²SCAN": 49.1}, {"member": "random direction 2, along [−0.37 1 −0.63 0.32], 20° from pointing at a bonded neighbour", "r²SCAN": 37.4}, {"member": "random direction 3, along [0.19 0.81 −1 0.17], 14° from pointing at a bonded neighbour", "r²SCAN": 59.0}, {"member": "random direction 4, along [−1 0.57 0.43 0.55], 33° from pointing at a bonded neighbour", "r²SCAN": 19.7}, {"member": "random direction 5, along [−0.79 −0.21 1 −0.34], 40° from pointing at a bonded neighbour", "r²SCAN": 28.4}, {"member": "random direction 6, along [0.45 −1 0.55 0.56], 32° from pointing at a bonded neighbour", "r²SCAN": 21.6}]}, {"quantity": "the energy stored in the relaxed damage that the weakest damaging kick leaves, in eV", "methods_and_checks": ["Single points in VASP, without spin, on the damage that r²SCAN's molecular dynamics left, relaxed in r²SCAN. The members' damage may be of different kinds. These energies haven't been checked against measurements."], "members": [{"member": "about 3° off [0 0 0 1], 69° from pointing at a bonded neighbour", "r²SCAN": 9.61, "PBEsol": 8.81, "RPBE": 9.16, "HSE06": 9.3}, {"member": "about 3° off [0 0 0 −1], 3° from pointing at a bonded neighbour", "note": "The site that is emptied is one of Al.", "r²SCAN": 11.99, "PBEsol": 11.41, "RPBE": 11.7, "HSE06": 11.88}, {"member": "about 3° off [1 1 −2 0], 38° from pointing at a bonded neighbour", "r²SCAN": 9.28, "PBEsol": 8.49, "RPBE": 8.81, "HSE06": 9.02}, {"member": "about 3° off [1 0 −1 0], 59° from pointing at a bonded neighbour", "r²SCAN": 9.44, "PBEsol": 8.67, "RPBE": 9.01, "HSE06": 9.17}, {"member": "about 3° off the line of one of its bonds, towards that neighbour, 3° from pointing at a bonded neighbour", "note": "The site that is emptied is one of Al.", "r²SCAN": 11.66, "PBEsol": 11.11, "RPBE": 11.39, "HSE06": 11.56}, {"member": "about 3° off the line of one of its bonds, away from that neighbour, 68° from pointing at a bonded neighbour", "r²SCAN": 9.75, "PBEsol": 8.95, "RPBE": 9.29, "HSE06": 9.48}, {"member": "random direction 1, along [0.11 0.08 −0.19 −1], 10° from pointing at a bonded neighbour", "r²SCAN": 9.56, "PBEsol": 8.78, "RPBE": 9.12, "HSE06": 9.31}, {"member": "random direction 2, along [−0.37 1 −0.63 0.32], 20° from pointing at a bonded neighbour", "r²SCAN": 9.42, "PBEsol": 8.65, "RPBE": 8.99, "HSE06": 9.16}, {"member": "random direction 3, along [0.19 0.81 −1 0.17], 14° from pointing at a bonded neighbour", "r²SCAN": 9.6, "PBEsol": 8.83, "RPBE": 9.17, "HSE06": 9.34}, {"member": "random direction 4, along [−1 0.57 0.43 0.55], 33° from pointing at a bonded neighbour", "r²SCAN": 9.58, "PBEsol": 8.81, "RPBE": 9.15, "HSE06": 9.32}, {"member": "random direction 5, along [−0.79 −0.21 1 −0.34], 40° from pointing at a bonded neighbour", "r²SCAN": 9.41, "PBEsol": 8.62, "RPBE": 8.95, "HSE06": 9.14}, {"member": "random direction 6, along [0.45 −1 0.55 0.56], 32° from pointing at a bonded neighbour", "r²SCAN": 9.5, "PBEsol": 8.74, "RPBE": 9.09, "HSE06": 9.24}], "agreement": {"margin": 0.2, "all methods": {"on_each_member's_sign": {"agree": 12, "disagree": 0}, "on_each_pair's_order": {"agree": 30, "disagree": 0, "too_close_to_tell": 36}}, "PBEsol against r²SCAN": {"on_each_member's_sign": {"agree": 12, "disagree": 0}, "on_each_pair's_order": {"agree": 31, "disagree": 0, "too_close_to_tell": 35}, "mean_difference": -0.744, "mean_absolute_difference_as_percent_of_the_mean_size": 7.5, "mean_absolute_difference_in_changes_between_members_as_percent_of_their_mean_size": 9.5}, "RPBE against r²SCAN": {"on_each_member's_sign": {"agree": 12, "disagree": 0}, "on_each_pair's_order": {"agree": 30, "disagree": 0, "too_close_to_tell": 36}, "mean_difference": -0.414, "mean_absolute_difference_as_percent_of_the_mean_size": 4.2, "mean_absolute_difference_in_changes_between_members_as_percent_of_their_mean_size": 7.9}, "HSE06 against r²SCAN": {"on_each_member's_sign": {"agree": 12, "disagree": 0}, "on_each_pair's_order": {"agree": 31, "disagree": 0, "too_close_to_tell": 35}, "mean_difference": -0.24, "mean_absolute_difference_as_percent_of_the_mean_size": 2.4, "mean_absolute_difference_in_changes_between_members_as_percent_of_their_mean_size": 7.4}}}]}